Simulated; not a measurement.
{"formula": "La3Fe2O10", "space_group": "C2/m", "property": "surface energy and work function", "of": {"face": "(0 2 1)", "terminations": ["O, with O at 0.09 Å, O at 0.19 Å and Fe at 0.36 Å beneath it as cut", "O, with O at 0.22 Å beneath it as cut"]}, "method": {"name": "r²SCAN on a slab", "program": "dft", "known_error": "In our r²SCAN tests on four faces of Fe and Ni, work functions were 0.25 to 1.0 eV too low, and Fe's mean surface energy matched measurement; other magnets' are untested."}, "notes": ["The slab was started in the crystal's magnetic order, and no other was tried at the face.", "The surface stress is rough: in our test on one face of a metal, it went from 0.8 to 1.9 N/m with the mesh and the thickness.", "The moments are sizes, for each element's outermost atoms, however deep those lie. Each is within a sphere whose radius is about 0.4 of its atom's shortest bond, so a change in that bond at the face changes the value by that alone.", "The cut breaks 10.4 La–O (2.41 to 2.54 Å) and 5.2 Fe–O (1.82 to 1.83 Å) bonds per nm², for the two new faces together.", "The slab's two sides differ, so its energy and stress are their means, and any pair of numbers is in the order of the terminations.", "The slab's atoms weren't shaken in DFT, so any distortion that orders the orbitals at the face may have been missed. In our tests with a U on six faces whose ions have a choice of orbitals, shaking lowered two surface energies, by 12 and 23%.", "The slab is bare and stoichiometric. A learned potential (PET-OMat) chose its cut and starting positions, from which r²SCAN relaxed it, with its middle held. A reconstruction may have been missed, and no other thickness was tried.", "The remaining notes are on the crystal's structure and ground state.", "Without a U, r²SCAN can turn an insulating oxide or halide with moments into a metal.", "r²SCAN can give a metal moments that are too large, or that the real one lacks, and can choose the wrong order."], "caution": "Some of these results are doubtful; see the notes after them.", "structure": {"cell": {"a": 7.692, "b": 7.735, "c": 7.1, "beta": 114.95}, "sites": [["La", "2a", 0, 0, 0], ["La", "4h", 0, 0.2506, 0.5], ["Fe", "4i", 0.3521, 0, 0.8017], ["O", "4i", 0.0953, 0, 0.721], ["O", "4i", 0.3217, 0, 0.5332], ["O", "4i", 0.3799, 0, 0.0765], ["O", "8j", 0.1492, 0.2639, 0.2216]], "relaxed_in": "r²SCAN", "starting_structure": "a guess, made by putting other elements into another crystal's structure, and relaxing or resizing it with learned potentials", "slab": {"atoms": 60, "thickness_A": 13.3, "surface_cell": {"a": 7.56, "b": 7.69, "gamma": 96.5}}}, "values": {"mean_surface_energy_J_per_m2": 0.56, "work_function_eV": null, "mean_tensile_surface_stress_averaged_over_directions_N_per_m": 0.3, "outer_atoms_move_out_from_slab_middle_A": [{"O": -0.17}, {"O": -0.19}], "moment_within_spheres_of_topmost_atoms_μB": [{"Fe": 2.8}, {"Fe": 2.08}], "their_moment_within_spheres_in_the_crystal_μB": [{"Fe": 2.24}, {"Fe": 2.24}]}, "ground_state": {"method": "r²SCAN", "program": "dft", "energy_above_hull_meV_per_atom": 41, "magnetic_order": "ferromagnetic"}, "notes_on_the_results": {"notes": ["The crystal has next to no gap, but the slab has one of 0.60 eV, and its Fermi level is taken at the middle of that. So its levels are unreliable, and aren't given as values.", "By its gap, even the slab's middle seems to have lost the crystal's carriers. So the surface energy and stress may depend on the slab's thickness, and needn't be a thick crystal's.", "Relaxing forms new O–O bonds of 1.32 Å.", "It moves O atoms by up to 1.5 Å, so the values are of a face that has rearranged, and may no longer end as it was cut.", "In r²SCAN+U (U = 2.5 eV on Fe) the crystal is a metal. Here it's relaxed and cut without the U, which our slabs keep only for closed shells, or for magnets with a clear gap. The slab's d or f electrons may still have settled in other orbitals than the crystal's, which isn't checked directly."]}, "run_times": {"this_property": ["The learned potential PET-OMat, first guess at the structure, which DFT may not use (15 atoms): 10 s on 4 vCPUs (AMD EPYC).", "The learned potential PET-OMat, screening and relaxations of candidate slabs, 3 runs (at most 96 atoms): from 3.2 min (1 face) to 11 min (14 faces) on 16 vCPUs (AMD EPYC), summing to 18 min.", "r²SCAN relaxation in a fixed cell, 3 runs (spin-polarised, cell with vacuum): from 7.0 min (30 atoms, 42 k-points, 12 steps) to 8.5 min (30 atoms, 49 k-points, 12 steps) on 16 vCPUs (Intel Xeon), summing to 24 min.", "r²SCAN single point, 6 runs (spin-polarised): from 50 s (15 atoms, 1,280 k-points) to 5.3 min (30 atoms, 100 k-points, cell with vacuum) on 16 vCPUs, summing to 18 min.", "r²SCAN single point with band energies, 3 runs (spin-polarised, cell with vacuum): from 4.5 min (30 atoms, 100 k-points, bands at 38 k-points) to 13 min (60 atoms, 64 k-points, bands at 20 k-points) on 16 vCPUs (Intel Xeon), summing to 24 min.", "Together these used 22 vCPU-hours.", "These runs were for 3 cuts of its faces together."]}}